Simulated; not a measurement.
{"formula": "La2Pd5Ga", "space_group": "I4mm", "property": "Bader charges", "method": {"name": "r²SCAN, with Bader's analysis of the density", "program": "our DFT code", "known_error": "In our tests on over 100 crystals, our DFT code's and VASP's mean charges of an element differed by 0.01 e in the median, and by about 0.3 e at most, in perchlorates, where our DFT code's match a calculation with all the electrons."}, "notes": ["Sites are numbered by element in the order of the structure's list, and are given only where an element's atoms differ by 0.05 e or more.", "A Bader charge is not an oxidation state: in a salt it's usually smaller, and in an alloy it also counts how the atoms share the space.", "Our own script averages the atoms' charges, and gives any maximum of the density on a bond between two like atoms of a non-metal or metalloid to those atoms.", "Electrons between the atoms, as in an electride, count as an atom's unless the density has a maximum there."], "values": {"mean_charges_e": {"La": 1.59, "Pd": -0.69, "Ga": 0.27}, "charges_of_unlike_sites_e": {"Pd1": -0.57, "Pd2": -0.72}, "mean_basin_volumes_Å3": {"La": 20.8, "Pd": 21.3, "Ga": 16.8}}, "structure": {"cell": {"a": 6.242, "c": 8.46}, "sites": [["La", "4b", 0, 0.5, 0], ["Pd", "2a", 0, 0, 0.0214], ["Pd", "8c", 0.2222, 0.2222, 0.2555], ["Ga", "2a", 0, 0, 0.7249]], "relaxed_in": "r²SCAN", "starting_structure": "a calculated one from the Alexandria database"}, "ground_state": {"method": "r²SCAN", "program": "our DFT code", "energy_above_hull_meV_per_atom": 90, "magnetic_order": "none"}, "run_times": {"this_property": ["Our DFT code, r²SCAN single point with Bader charges (8 atoms, 8×8×8 k-mesh): 63 s on 4 vCPUs (Intel Xeon)."]}}